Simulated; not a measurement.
{"formula": "SrAg2MnV2O8", "space_group": "C2/c", "property": "surface energy and band edges", "of": {"face": "(1 1 0)", "termination": "O (out of AgVO2), with O at 0.67 Å, AgO at 1.60 Å, V at 1.72 Å, AgVO (out of AgVO2) at 2.12 Å and O at 2.25 Å beneath it as cut"}, "method": {"name": "r²SCAN+U (U = 1.7 eV on Mn and 1 eV on V) on a slab, with HSE06 for the band edges that are marked so", "program": "dft", "known_error": "Magnets with a gap are untested, and on ten faces of other crystals ionisation energies were on average 0.8 eV too low in r²SCAN and 0.4 eV off in HSE06, and up to 1.7 and 1.1 too low. No slab in those tests had a U."}, "notes": ["The slab was started in the crystal's magnetic order, and no other was tried at the face.", "The band edges are the crystal's own, and leave out the face's states in the gap.", "The moments are sizes, for each element's outermost atoms, however deep those lie. Each is within a sphere whose radius is about 0.4 of its atom's shortest bond, so a change in that bond at the face changes the value by that alone.", "The cut isn't flat, but goes round some atoms.", "With a U, the d or f electrons at a face may have several states, and no other was sought.", "The slab is bare and stoichiometric. A learned potential (PET-OMat) chose its cut and starting positions, from which r²SCAN+U relaxed it, with its middle held. A reconstruction may have been missed.", "The remaining notes are on the crystal's structure and ground state.", "In our tests on oxides, the gap in r²SCAN with a U missed measured ones by 0.5 eV on average, and was about as often too wide as too narrow.", "r²SCAN+U can choose the wrong magnetic order, or give one to a crystal that really has none."], "caution": "Some of these results are doubtful; see the notes after them.", "structure": {"cell": {"a": 9.764, "b": 5.605, "c": 13.789, "beta": 90.55}, "sites": [["Ag", "8f", 0.1623, 0.4484, 0.0959], ["Sr", "4e", 0, 0.9169, 0.25], ["Mn", "4a", 0, 0, 0], ["V", "8f", 0.1735, 0.4607, 0.3696], ["O", "8f", 0.0724, 0.2088, 0.3812], ["O", "8f", 0.112, 0.308, 0.9401], ["O", "8f", 0.1589, 0.097, 0.5977], ["O", "8f", 0.1677, 0.4408, 0.7536]], "relaxed_in": "r²SCAN+U (U = 1.7 eV on Mn and 1 eV on V)", "starting_structure": "a measured one from the Crystallography Open Database", "slab": {"atoms": 140, "thickness_A": 24.3, "surface_cell": {"a": 5.63, "b": 13.79, "gamma": 90.5}}}, "values": {"surface_energy_J_per_m2": 0.72, "ionisation_energy_eV": 6.6, "electron_affinity_eV": 4.61, "ionisation_energy_hse06_eV": 7.21, "electron_affinity_hse06_eV": 4.29, "gap_at_face_eV": 1.72, "filled_surface_states_above_valence_top_eV": 0.28, "tensile_surface_stress_averaged_over_directions_N_per_m": 0.9, "outer_atoms_move_out_from_slab_middle_A": {"O": -0.12}, "moment_within_spheres_of_topmost_atoms_μB": {"Mn": 4.07}, "their_moment_within_spheres_in_the_crystal_μB": {"Mn": 4.16}}, "ground_state": {"method": "r²SCAN+U", "program": "dft", "energy_above_hull_meV_per_atom": 23, "magnetic_order": "ferromagnetic", "kind_of_order_is_decided_in_this_method": false}, "notes_on_the_results": {"notes": ["The surface energy isn't converged with thickness, or else the two slabs' spins or orbitals are in different states: a thinner slab gives 0.77 J/m².", "The surface stress isn't converged with thickness: a thinner slab gives 1.3 N/m.", "The cut breaks 7.7 Sr–O (2.53 to 3.10 Å), 5.2 Mn–O (2.14 to 2.21 Å) and 2.6 Ag–O (2.55 Å) bonds per nm², besides 18.0 Ag–O (2.68 to 3.06 Å) contacts, for the two new faces together.", "The remaining notes are on the crystal's structure and ground state.", "The magnetic order is undecided, since the lowest states are too close to rank with confidence."]}, "run_times": {"this_property": ["The learned potential PET-OMat, first guess at the structure, which DFT may not use (28 atoms): 8 s on 4 vCPUs (Intel Xeon).", "The learned potential PET-OMat, screening and relaxations of candidate slabs, 4 runs: from 2.7 min (at most 96 atoms, 1 face) to 11 min (at most 96 atoms, 11 faces) on 16 vCPUs (AMD EPYC), summing to 25 min.", "r²SCAN+U relaxation in a fixed cell, 9 runs (spin-polarised, cell with vacuum): from 65 s (56 atoms, 6 k-points, 8 steps) to 8.8 min (140 atoms, 6 k-points, 10 steps) on 16 vCPUs (AMD EPYC), summing to 27 min.", "r²SCAN+U single point, 16 runs (spin-polarised): from 11 s (28 atoms, 40 k-points) to 3.4 min (140 atoms, 8 k-points, cell with vacuum) on 16 vCPUs (AMD EPYC), summing to 23 min.", "r²SCAN+U single point with band energies, 5 runs (spin-polarised): from 11 s (28 atoms, 30 k-points, bands at 1 k-point) to 9.1 min (140 atoms, 8 k-points, bands at 22 k-points, cell with vacuum) on 16 vCPUs (AMD EPYC), summing to 32 min.", "HSE06 single point with band energies (28 atoms, 30 k-points, bands at 3 k-points, spin-polarised): 66 s on 16 vCPUs (AMD EPYC).", "HSE06 single point, 4 runs (spin-polarised, cell with vacuum): from 4.1 min (56 atoms, 6 k-points) to 14 min (112 atoms, 3 k-points) on 16 vCPUs (AMD EPYC), summing to 29 min.", "Together these used 37 vCPU-hours.", "These runs were for 5 cuts of its faces together."]}}